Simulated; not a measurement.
{"formula": "VW2", "space_group": "Fmmm", "property": "electric field gradients and quadrupole couplings", "method": {"name": "r²SCAN", "program": "dft", "known_error": "In our tests on 74 crystals, 83 quadrupole couplings of various elements lay typically 10% from the measured ones, and within 25% four times in five, though small ones can be far off."}, "notes": ["The gradients are for atoms at rest. Vzz is the tensor's principal value of largest size. A coupling is the size of eQVzz/h, for the isotope's tabulated quadrupole moment Q (Stone, IAEA, INDC(NDS)-0833, 2021).", "Spin–orbit coupling is left out, which can move the gradients at and beside W. In our tests it moved some heavy elements' by next to nothing, and Bi's in Bi₂Se₃ by over half.", "We haven't compared a gradient at W with measurement, so the known error doesn't cover it."], "caution": "Some of these results are doubtful; see the notes after them.", "structure": {"cell": {"a": 3.114, "b": 4.456, "c": 13.007}, "sites": [["V", "4a", 0, 0, 0], ["W", "8i", 0, 0, 0.3363]], "relaxed_in": "r²SCAN", "starting_structure": "a calculated one from the Alexandria database"}, "values": {"sites": {"V": {"Vzz_1e21_V_per_m2": -1.18, "asymmetry": 0.82, "Vzz_axis": "along c", "isotope": "51V", "quadrupole_coupling_size_MHz": 1.48, "highest_NQR_line_MHz": 0.294}, "W": {"Vzz_1e21_V_per_m2": 3.71, "asymmetry": 0.87}}}, "ground_state": {"method": "r²SCAN", "program": "dft", "energy_above_hull_meV_per_atom": 31, "magnetic_order": "none"}, "notes_on_the_results": {"notes": ["By Löwdin's projections, V's d orbitals hold 3.94 electrons, and dxy + dx²−y² − (dxz + dyz)/2 − dz² is −0.06, with z along the axis of Vzz. These counts move charge from anions to cations, so they compare only between sites with like neighbours, and to about 0.03 electron. A positive imbalance makes Vzz more positive, but uneven p orbitals, which aren't counted, often outweigh it.", "At W, a coarser mesh of k-points may change the gradient by up to a quarter, or by 0.04 × 10²¹ V/m² where it is small.", "Where the asymmetry is near 1, Vzz's sign and axis say little.", "The remaining notes are on the crystal's structure and ground state.", "The crystal lies 31 meV per atom above another structure of this formula, one from OQMD in space group I4/mmm."]}, "run_times": {"this_property": ["r²SCAN single point with electric field gradients (3 atoms, 24,696 k-points): 15 s on 16 vCPUs (AMD EPYC).", "r²SCAN single point with electric field gradients (3 atoms, 9,000 k-points): 25 s on 4 vCPUs (AMD EPYC).", "r²SCAN single point (3 atoms, 4,500 k-points): 23 s on 4 vCPUs (AMD EPYC).", "Together these used 7.2 vCPU-minutes."]}}